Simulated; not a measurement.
{"formula": "Ti3Ni2RhGa3", "space_group": "P-62m", "property": "magnetic ordering temperature, exchange couplings and magnons", "method": {"name": "r²SCAN linear response, with a classical Monte Carlo", "program": "The DFT code and UppASD 6.0.2"}, "notes": ["The spins are turned slightly, with all the electrons free to relax, and the energy is mapped on E = −Σ J e·e over pairs of unit vectors, so a positive J favours parallel spins.", "The Curie–Weiss temperature is much rougher than an ordering temperature, and can have the wrong sign where couplings compete.", "A coupling's neighbours are the number of such pairs that an atom of its first site has, on average."], "caution": "Some of these results are doubtful; see the notes after them.", "structure": {"cell": {"a": 7.042, "c": 2.939}, "sites": [["Ti", "3f", 0.3776, 0, 0], ["Ni", "2d", "1/3", "2/3", 0.5], ["Rh", "1a", 0, 0, 0], ["Ga", "3g", 0.7015, 0, 0.5]], "relaxed_in": "r²SCAN", "starting_structure": "a calculated one from the Open Quantum Materials Database"}, "values": {"curie_temperature_K": 50, "mean_field_temperature_K": 87, "curie_weiss_temperature_K": 87, "model_keeps_the_order": true, "magnon_bandwidth_meV": null, "mean_spins_with_what_they_induce_μB": {"Ti": 0.34, "Ni": 0.25}, "chief_couplings": [{"pair": "Ti–Ni", "distance_Å": 2.65, "neighbours": 4, "J_meV": 2.15}, {"pair": "Ti–Ni", "distance_Å": 4.93, "neighbours": 4, "J_meV": 0.27}, {"pair": "Ti–Ti", "distance_Å": 2.94, "neighbours": 2, "J_meV": 7.39}, {"pair": "Ti–Ti", "distance_Å": 3.82, "neighbours": 4, "J_meV": 0.12}, {"pair": "Ti–Ti", "distance_Å": 4.61, "neighbours": 2, "J_meV": -0.76}, {"pair": "Ni–Ni", "distance_Å": 2.94, "neighbours": 2, "J_meV": 3.53}, {"pair": "Ni–Ni", "distance_Å": 4.07, "neighbours": 3, "J_meV": 0.53}, {"pair": "Ni–Ni", "distance_Å": 5.88, "neighbours": 2, "J_meV": -2.47}, {"pair": "Ni–Ni", "distance_Å": 8.82, "neighbours": 2, "J_meV": -1.22}]}, "ground_state": {"method": "r²SCAN", "program": "dft", "energy_above_hull_meV_per_atom": 26, "magnetic_order": "ferromagnetic"}, "notes_on_the_results": {"notes": ["In this calculation it is a metal.", "All of one atom's couplings add up to: Ti +24.4, Ni +19.1 meV. The model fades them out between 12 and 24 Å, and each sum is of the faded ones, though the chief couplings are given whole.", "Cooled in UppASD, the model ends in a spiral or canted state, 0.02 meV per spin below this order. That gain is only 0.2% of the cooled state's energy. In that state the Ni–Ni pairs at 5.88 Å that are parallel in this order have a mean cosine of +0.83, and the Ni–Ni pairs at 8.82 Å that are parallel in this order have a mean cosine of +0.65. That is so near to this order that it counts as the same. But the DFT code, with all the couplings that its k-mesh gives and none faded out, warned that the order is unstable. So it is doubtful that the order holds, though the model keeps it.", "Moments this small change their size as they turn, which the model leaves out, so the temperatures may be wrong by a factor of two or more.", "Since this order isn't stable in the model, it has no magnons.", "The response is on a k-mesh of 833 points, with a smearing of 0.1 eV.", "A metal's distant couplings converge slowly. In our test on 142 metals of up to 16 atoms, by the force theorem, a k-mesh 1.5 times as fine, with the couplings faded out by 36 Å, changed the mean-field temperature by a median 1%. It changed those stiffnesses and magnon speeds that we would give as values by a median 3%, and one in ten by over 14%, and it reversed the order's stability against small turns in 9 of the metals.", "The remaining notes are on the crystal's structure and ground state.", "DFT often gives a metal weak moments that the real one lacks, so this one's may not be real."]}, "run_times": {"this_property": ["r²SCAN single point (9 atoms, 144 k-points, spin-polarised, light settings): 13 s on 4 vCPUs (AMD EPYC).", "r²SCAN single point with exchange couplings (9 atoms, 833 k-points, spin-polarised): 6.2 min on 16 vCPUs (Intel Xeon).", "UppASD, classical Heisenberg Monte Carlo temperature scan with the model's ground state (5 spins and 5,758 couplings per cell, supercells of some thousands of spins): 9.3 min on 4 vCPUs (AMD EPYC).", "Together these used 2.3 vCPU-hours."]}}